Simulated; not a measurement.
{"material": "Ca3Pd", "space_group": "Pnma (62)", "method": "Plane-wave PAW DFT in our DFT code, on a perfect, fully ordered crystal, which may really be disordered, or stable only at another pressure or temperature. The main method, r²SCAN, relaxed it at 0 K within its space group, and searched its primitive cell for a lower electronic or magnetic state. Its Fermi surface is in r²SCAN, PBEsol, LAK (the meta-GGA of Lebeda, Aschebrock and Kümmel), HSE06 and r²SCAN with spin–orbit coupling, all from that structure and any moments, with no further search. Spin–orbit coupling is left out unless it's named. The interpolated bands were cut into sheets at a row of energies, for a thermal mean at 295 K, and Chambers's formula was summed over the electrons' semiclassical orbits on them, without magnetic breakdown. Except in any section on phonons, the scattering isn't calculated. Every state is assumed to have either the same mean free path λ or the same relaxation time, whose size then cancels from the weak-field Hall coefficient. In r²SCAN, PBEsol, LAK, HSE06 and r²SCAN with spin–orbit coupling the sheets are the program's coarser ones, since the run with the usual ones failed. The Hall tensors for assumed scattering in r²SCAN, PBEsol, LAK, HSE06 and r²SCAN with spin–orbit coupling, at 295 K, and any bands' parts of them, come instead from further runs, in which our own code summed the weak-field limit of Chambers's formula over the sheets' triangles, with no orbits. Those sheets were cut at the usual accuracy, though in PBEsol without the program's optional refinement.", "definitions": "The Hall tensor R is that of E = (R B) × J, and is negative for electrons. Its mean is a third of its trace. The Hall density is 1/|eR|, from that mean, and counts the carriers only for a single round pocket. ρλ is the resistivity times an equal path, and its mean is that of the mean conductivity. The Hall mobility is the size of the mean R over the mean resistivity, so in an anisotropic metal it mixes directions. It's left out where the anisotropy is extreme, or puts it above the mobility for every choice of axes. The ballistic conductance is per area of the named plane. x lies along a, y in the plane of a and b, and z at right angles to both.", "tests": "Our tests, as shares of a Hall tensor's largest component (or of 0.5e-10 m³/C, if that is more), for assumed scattering: in the main method, finer meshes and sheets moved about 4,000 metals' tensors at 0 K by a median 0.3%, about one in 100 by over 10%, and the worst by 56%. Our own sum over the triangles stands in for the orbits where the usual sheets failed, where ρλ differs over tenfold between directions, or where the tensors at 0 and 295 K lie very far apart. In PBEsol, VASP with BoltzTraP2 repeated 131 cells of up to 8 atoms within a median 2.5% for equal paths and 5% for equal times, though a tenth were over about 20% off, and the worst 73%. The finer settings moved the mean transverse magnetoresistance at 100 T nm by a median 0.3% of itself and up to 20%, where it's over 0.001%. HSE06's k-mesh is twice as coarse as the others', and neither it nor the phonons' meshes were tested.", "lab_check": "Our Hall coefficients missed their lab check, which was fixed beforehand for equal paths. In 15 nonmagnetic compounds at room temperature, two of them silicides and none an aluminide, the main method's differed from the measured ones by a median 59%, with one sign wrong, and 5 of 14 elements' signs were wrong too. For equal times the compounds' differed by 57%, with no sign wrong. With the phonons' own scattering they differed by 39%, with no sign wrong, in the 14 that gave a value. Most of the measurements are of films or were read off figures, and three doubtful ones were left out. Other studies of three of our worst misses, which we looked for only afterwards, differ from those used by up to tenfold and lie nearer to ours, so these figures may overstate our errors up to twofold.", "series": ["The Ca–Pd system: Hall coefficients"], "doubts": ["Some of these results are doubtful; see the notes after them."], "with_the_phonons'_scattering": "Its phonons weren't calculated, so its stability is unchecked too.", "Hall_coefficient_at_295_K_for_assumed_scattering_1e-10_m3_C": {"r²SCAN": {"equal_mean_free_paths": {"field along a": 1.02, "field along b": 1.2, "field along c": 6.23, "mean": 2.81}, "equal_relaxation_times": {"field along a": -2.98, "field along b": -2.27, "field along c": 4.13, "mean": -0.371}}, "PBEsol": {"equal_mean_free_paths": {"field along a": 1.87, "field along b": 0.363, "field along c": 10.7, "mean": 4.31}, "equal_relaxation_times": {"field along a": -0.401, "field along b": -2.51, "field along c": 8.88, "mean": 1.99}}, "LAK": {"equal_mean_free_paths": {"field along a": -1.39, "field along b": 0.41, "field along c": 2.43, "mean": 0.483}, "equal_relaxation_times": {"field along a": -5.19, "field along b": -2.81, "field along c": -0.253, "mean": -2.75}}, "HSE06": {"equal_mean_free_paths": {"field along a": -1.24, "field along b": 1.48, "field along c": 3.62, "mean": 1.29}, "equal_relaxation_times": {"field along a": -3.4, "field along b": -1.96, "field along c": 1.66, "mean": -1.23}}, "r²SCAN with spin–orbit coupling": {"equal_mean_free_paths": {"field along a": 0.688, "field along b": 1.33, "field along c": 6.06, "mean": 2.69}, "equal_relaxation_times": {"field along a": -3.17, "field along b": -2.58, "field along c": 3.8, "mean": -0.652}}}, "its_mean_for_equal_paths": {"sign": "All 5 methods with a value have it positive, though they share that assumption.", "range_across_methods_1e-10_m3_C": 3.83, "as_percent_of_their_mean_size": 170.0, "equal_times_give_the_opposite_sign_in": ["r²SCAN", "LAK", "HSE06", "r²SCAN with spin–orbit coupling"]}, "from_that_mean": {"PBEsol": {"sign": "as of holes", "Hall_density_1e22_per_cm3": 1.45, "Hall_density_per_atom": 0.456, "Hall_mobility_for_each_nm_of_path_cm2_V_s": 1.46}}, "by_band_in_r²SCAN_for_equal_paths": {"about": "The bands near the Fermi level, upwards in energy, but for those with next to no part. Two that a screw axis sticks together on a face of the zone count as one.", "bands": [{"percent_of_the_conductivity": 54.9, "part_of_the_mean_Hall_coefficient_1e-10_m3_C": 13.7}, {"percent_of_the_conductivity": 45.0, "part_of_the_mean_Hall_coefficient_1e-10_m3_C": -10.9}]}, "magnetoresistance": {"about": "The rise of the resistivity in a field, in % and to no finer than 0.001, for equal paths. It depends only on the field times the path. A mean is over fields and currents along x, y and z. These values have no lab check.", "transverse_mean": {"r²SCAN": {"100 T nm": 5.9, "1000 T nm": 120.0}, "PBEsol": {"100 T nm": 5.5, "1000 T nm": 120.0}, "LAK": {"100 T nm": 6.2, "1000 T nm": 130.0}, "HSE06": {"100 T nm": 6.4, "1000 T nm": 130.0}, "r²SCAN with spin–orbit coupling": {"100 T nm": 6.3, "1000 T nm": 130.0}}, "longitudinal_mean": {"r²SCAN": {"100 T nm": 3.2, "1000 T nm": 46.0}, "PBEsol": {"100 T nm": 3.0, "1000 T nm": 44.0}, "LAK": {"100 T nm": 3.2, "1000 T nm": 46.0}, "HSE06": {"100 T nm": 3.4, "1000 T nm": 49.0}, "r²SCAN with spin–orbit coupling": {"100 T nm": 2.9, "1000 T nm": 37.0}}, "in_r²SCAN_at_100_T_nm": {"field along x": {"current along x": 2.6, "current along y": 6.8, "current along z": 5.9}, "field along y": {"current along x": 5.1, "current along y": 4.1, "current along z": 7.4}, "field along z": {"current along x": 4.0, "current along y": 6.2, "current along z": 2.8}}}, "Fermi_surface": {"r²SCAN": {"rho_lambda_1e-16_ohm_m2": {"along a": 26.8, "along b": 34.6, "along c": 23.9, "mean": 27.7}, "mean_speed_1e5_m_s": 4.12, "ballistic_conductance_1e15_S_m2": {"(001)": 0.302, "(100)": 0.279, "(010)": 0.231, "(110)": 0.267, "(101)": 0.282, "(011)": 0.283, "(111)": 0.275}}, "PBEsol": {"rho_lambda_1e-16_ohm_m2": {"along a": 28.8, "along b": 38.0, "along c": 24.8, "mean": 29.6}, "mean_speed_1e5_m_s": 3.81, "ballistic_conductance_1e15_S_m2": {"(001)": 0.289, "(100)": 0.26, "(010)": 0.21, "(110)": 0.251, "(101)": 0.266, "(011)": 0.268, "(111)": 0.258}}, "LAK": {"rho_lambda_1e-16_ohm_m2": {"along a": 24.8, "along b": 31.6, "along c": 23.2, "mean": 26.1}, "mean_speed_1e5_m_s": 4.23, "ballistic_conductance_1e15_S_m2": {"(001)": 0.312, "(100)": 0.299, "(010)": 0.253, "(110)": 0.285, "(101)": 0.3, "(011)": 0.297, "(111)": 0.293}}, "HSE06": {"rho_lambda_1e-16_ohm_m2": {"along a": 24.1, "along b": 29.5, "along c": 22.6, "mean": 25.1}, "mean_speed_1e5_m_s": 5.11, "ballistic_conductance_1e15_S_m2": {"(001)": 0.324, "(100)": 0.308, "(010)": 0.266, "(110)": 0.297, "(101)": 0.308, "(011)": 0.307, "(111)": 0.303}}, "r²SCAN with spin–orbit coupling": {"rho_lambda_1e-16_ohm_m2": {"along a": 27.0, "along b": 35.1, "along c": 24.4, "mean": 28.2}, "mean_speed_1e5_m_s": 4.08, "ballistic_conductance_1e15_S_m2": {"(001)": 0.296, "(100)": 0.275, "(010)": 0.226, "(110)": 0.264, "(101)": 0.278, "(011)": 0.278, "(111)": 0.271}}}, "at_0_K": {"Hall_coefficient_1e-10_m3_C": {"r²SCAN": {"equal_mean_free_paths": {"field along a": 0.062, "field along b": 1.03, "field along c": 9.49, "mean": 3.53}, "equal_relaxation_times": {"field along a": -3.51, "field along b": -1.84, "field along c": 5.98, "mean": 0.207}}}, "largest_change_of_a_component_with_finer_meshes_and_sheets_in_r²SCAN": {"equal_mean_free_paths": {"1e-10_m3_C": 0.015, "percent_of_the_largest_component": 0.2}, "equal_relaxation_times": {"1e-10_m3_C": 0.031, "percent_of_the_largest_component": 0.5}}}, "copper_calculated_likewise": {"Hall_coefficient_at_295_K_1e-10_m3_C": {"with_the_phonons'_scattering": {"r²SCAN": -0.399, "PBEsol": -0.389, "RPBE": -0.477}, "equal_mean_free_paths": {"r²SCAN": -0.357, "PBEsol": -0.358, "LAK": -0.35, "HSE06": -0.375}, "equal_relaxation_times": {"r²SCAN": -0.452, "PBEsol": -0.453, "LAK": -0.444, "HSE06": -0.472}}, "transverse_magnetoresistance_at_100_T_nm_percent": {"r²SCAN": 0.027, "PBEsol": 0.027, "LAK": 0.027, "HSE06": 0.028}}, "structure_in_r²SCAN": {"conventional_cell": {"lengths_A": [7.7141, 9.7831, 6.6718], "angles_deg": [90.0, 90.0, 90.0]}, "primitive_vectors_A": [[7.7141, 0.0, 0.0], [0.0, 9.7831, 0.0], [0.0, 0.0, 6.6718]], "fractional_sites": [["Ca", 0.0424, 0.25, 0.1451], ["Ca", 0.4576, 0.75, 0.6451], ["Ca", 0.9576, 0.75, 0.8549], ["Ca", 0.5424, 0.25, 0.3549], ["Ca", 0.17, 0.0674, 0.6654], ["Ca", 0.33, 0.9326, 0.1654], ["Ca", 0.83, 0.5674, 0.3346], ["Ca", 0.67, 0.4326, 0.8346], ["Ca", 0.83, 0.9326, 0.3346], ["Ca", 0.67, 0.0674, 0.8346], ["Ca", 0.17, 0.4326, 0.6654], ["Ca", 0.33, 0.5674, 0.1654], ["Pd", 0.3777, 0.25, 0.9536], ["Pd", 0.1223, 0.75, 0.4536], ["Pd", 0.6223, 0.75, 0.0464], ["Pd", 0.8777, 0.25, 0.5464]]}, "notes_on_the_results": {"doubts": ["In HSE06 the program warned of a possible lower state, with a gap or unpaired spins, though true metals can get that warning too. None was searched for.", "The mean Hall coefficient's sign depends on the scattering: r²SCAN's for equal paths is the opposite of that for equal times, and so may be wrong.", "In r²SCAN its bands' parts of the mean Hall coefficient for equal paths nearly cancel, so unequal scattering could change even its sign."]}, "run_times": ["r²SCAN relaxation of the crystal, with a search for lower electronic states, in our DFT code (16 atoms): 337 s on 32 vCPUs (AMD EPYC).", "r²SCAN Fermi sheets at 295 K, with their orbits in a magnetic field, in our DFT code, in which at least one calculation stopped for want of memory: 421 s on 16 vCPUs (Intel Xeon).", "r²SCAN Fermi sheets at 295 K, with their orbits in a magnetic field, in our DFT code (16 atoms): 178 s on 16 vCPUs (Intel Xeon).", "r²SCAN Fermi sheets at 0 K, with their orbits in a magnetic field, in our DFT code, 2 runs (16 atoms): 72 to 126 s each on 16 vCPUs (AMD EPYC).", "PBEsol Fermi sheets at 295 K, with their orbits in a magnetic field, in our DFT code, in which at least one calculation stopped for want of memory: 543 s on 16 vCPUs (Intel Xeon).", "PBEsol Fermi sheets at 295 K, with their orbits in a magnetic field, in our DFT code (16 atoms): 144 s on 16 vCPUs (AMD EPYC).", "LAK Fermi sheets at 295 K, with their orbits in a magnetic field, in our DFT code, in which at least one calculation stopped for want of memory: 356 s on 16 vCPUs (Intel Xeon).", "LAK Fermi sheets at 295 K, with their orbits in a magnetic field, in our DFT code (16 atoms): 535 s on 16 vCPUs (Intel Xeon).", "HSE06 Fermi sheets at 295 K, with their orbits in a magnetic field, in our DFT code, in which at least one calculation stopped for want of memory: 357 s on 16 vCPUs (AMD EPYC).", "HSE06 Fermi sheets at 295 K, with their orbits in a magnetic field, in our DFT code (16 atoms): 130 s on 16 vCPUs (AMD EPYC).", "r²SCAN with spin–orbit coupling Fermi sheets at 295 K, with their orbits in a magnetic field, in our DFT code, in which at least one calculation stopped for want of memory: 792 s on 16 vCPUs (Intel Xeon).", "r²SCAN with spin–orbit coupling Fermi sheets at 295 K, with their orbits in a magnetic field, in our DFT code (16 atoms): 319 s on 16 vCPUs (Intel Xeon).", "r²SCAN Fermi sheets at 295 K, for the sum over their triangles, in our DFT code (16 atoms): 1,613 s on 16 vCPUs (Intel Xeon).", "PBEsol Fermi sheets at 295 K, for the sum over their triangles, in our DFT code (16 atoms): 103 s on 16 vCPUs (Intel Xeon).", "LAK Fermi sheets at 295 K, for the sum over their triangles, in our DFT code, 2 runs (16 atoms): 82 to 933 s each on 16 vCPUs (AMD EPYC, Intel Xeon).", "HSE06 Fermi sheets at 295 K, for the sum over their triangles, in our DFT code, 2 runs (16 atoms): 223 to 1,328 s each on 16 vCPUs (AMD EPYC).", "r²SCAN with spin–orbit coupling Fermi sheets at 295 K, for the sum over their triangles, in our DFT code, 2 runs (16 atoms): 363 to 2,991 s each on 16 vCPUs (AMD EPYC, Intel Xeon)."]}